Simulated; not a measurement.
{"conductor": "TaN (WC type)", "boundary": "(44-83) twin boundary", "disorientation_deg": 72, "series": ["The resistance of grain boundaries in TaN (WC type): twins by 180° on planes through [1-100]", "The resistance of grain boundaries in TaN (WC type): twins by 180° about the boundary's normal", "The resistance of the (44-83) twin boundary in WC type conductors"], "method": "Landauer transmission at zero bias between two semi-infinite perfect crystals, from plane-wave PAW DFT in our DFT code, in r²SCAN, PBEsol and LDA, all on one structure. The junction's potential comes from a slab of 397 atoms, with about 25 Å or more of each crystal, k-points that span 38 Å or more, Fermi–Dirac occupations at 300 K and no search for lower electronic states. Each crystal's potential comes from a bulk run of its own. The plane waves fade out smoothly around 510 eV in r²SCAN, 480 eV in PBEsol and 510 eV in LDA. The conductance per area, G, is averaged over the electrons' energies at 300 K, with the atoms at rest, and is summed over 1,182 inequivalent k-points in r²SCAN, which the program refined. With G₁ and G₂ the perfect crystals' ballistic conductances, the specific resistance is 1/G − (1/G₁ + 1/G₂)/2, a formula that takes the arriving electrons' directions to be randomised. G is both spins' sum, as if they mixed freely in the crystals. 1 fΩ m² is 10⁻¹⁵ Ω m². In r²SCAN, PBEsol and LDA we left out the program's second self-consistent run, at 300 K and on refined k-points.", "structure_found_by": "The clean boundary is flat, ordered and at 0 K. 4,652 trials on interatomic potentials, ranked by the learned potential PET-MAD, proposed its forms, at the crystal's own composition. r²SCAN relaxed the best in a periodic bicrystal, whose boundaries are about 13 Å apart, and this is the lowest that ended soundly, or the simplest that ties with it. It was then set between two perfect crystals at r²SCAN's lattice, which were held at the offset of that bicrystal's grains, and r²SCAN relaxed the 19 Å between them again, in a slab with about 7 Å or more of each.", "tests": "On 15 ordered grain boundaries in 11 conductors, 25 Å of each crystal in the slab changed the resistance by at most 0.5%. Relaxing a region about 10 Å thicker around each of those boundaries changed its resistance by at most 2%. As a second code, SIESTA with TBtrans repeated 200 of our smaller ordered boundaries in PBEsol, on the same structures and by the same formula. Of those, 95 had a guest, and 183 were drawn at random. It gave no result on 2 more. Our DFT code's whole resistance differed from SIESTA's by a median 1.3%, and by at most 20%.", "lab_check": "We found no usable measurement of the resistance of a boundary or fault in such a compound. On elemental metals' clean boundaries this method missed its lab check, as in earlier studies, since real polycrystals resisted up to several times as much.", "doubts": ["Some of these results are doubtful; see the notes after them."], "results": {"r²SCAN": {"specific_resistance_fOhm_m2": 73.0, "conductance_per_fOhm_m2": 0.009738, "perfect_crystal's_ballistic_conductance_per_fOhm_m2": 0.0337, "percent_of_channels_reflected": 71.1, "specific_resistance_by_spin_fOhm_m2": {"up": 108, "down": 196}, "program's_estimate_of_the_k_sum's_error_in_the_conductance_percent": 0.9}, "PBEsol": {"specific_resistance_fOhm_m2": 39.8, "conductance_per_fOhm_m2": 0.016, "perfect_crystal's_ballistic_conductance_per_fOhm_m2": 0.0441, "percent_of_channels_reflected": 63.7, "specific_resistance_by_spin_fOhm_m2": {"up": 79.3, "down": 79.3}, "program's_estimate_of_the_k_sum's_error_in_the_conductance_percent": 1.0}, "LDA": {"specific_resistance_fOhm_m2": 37.9, "conductance_per_fOhm_m2": 0.01668, "perfect_crystal's_ballistic_conductance_per_fOhm_m2": 0.0454, "percent_of_channels_reflected": 63.3, "specific_resistance_by_spin_fOhm_m2": {"up": 75.8, "down": 75.8}, "program's_estimate_of_the_k_sum's_error_in_the_conductance_percent": 1.0}}, "range_across_methods_as_percent_of_their_mean": 69.7, "resistivity_that_one_such_boundary_across_a_line_every_10_nm_would_add_uOhm_cm": {"r²SCAN": 730, "PBEsol": 398, "LDA": 379}, "copper_calculated_likewise": {"boundary": "Σ5 (210)[001] symmetric tilt boundary", "specific_resistance_fOhm_m2": {"r²SCAN": 0.142, "PBEsol": 0.14, "LAK": 0.146}, "this_boundary's_over_that": {"r²SCAN": 510, "PBEsol": 280}}, "the_boundary": {"about": "In r²SCAN, for the clean boundary in the periodic bicrystal. A bond joins unlike atoms within 2.78 Å. An atom is disturbed if its neighbours lie, as a root mean square, over a tenth of the shortest bond from their places in either grain.", "lattice_constants_A": [2.937, 2.937, 2.885], "energy_J_m2": 2.963, "excess_volume_A3_per_A2": 0.6, "repeat's_area_A2": 62.8, "the_boundary's_plane_is": "no mirror or glide plane", "disturbed_atoms_per_nm2": 52.5, "net_bonds_missing_per_nm2": 20.7, "shortest_distances_A": {"bicrystal": {"N–N": 2.64, "N–Ta": 1.95, "Ta–Ta": 2.78}, "bulk": {"N–N": 2.88, "N–Ta": 2.23, "Ta–Ta": 2.88}}}, "its_electrons": {"method": "r²SCAN", "percent_reflected_at_0.15_eV_below_the_Fermi_level_at_it_and_0.15_eV_above": [63, 70, 85], "least_and_most_Bader_charge_e": {"between_the_crystals": {"N": [-1.73, -1.59], "Ta": [1.29, 2.05]}, "in_the_lower_crystal": {"Ta": 1.66, "N": -1.66}}, "least_and_most_moment_muB": {"N": [-0.02, 0.06], "Ta": [-0.2, 0.18]}}, "structure": {"repeat_in_the_plane_A": [[5.0862, 0.0, 0.0], [-2.5431, 12.3511, 0.0]], "lower_crystal": {"fills_the_heights_below_A": 3.442, "vectors_A": [[5.0862, 0.0, 0.0], [2.5431, 12.3511, 0.0], [2.5431, 3.2187, 0.3429]], "atoms_A": [["Ta", -1.05, 6.218, 4.385], ["N", -0.203, 5.394, 6.271]]}, "atoms_between_A": [["N", -0.202, 4.348, 3.52], ["Ta", 1.491, 12.131, 3.704], ["N", 2.34, 7.569, 3.869], ["Ta", 1.492, 2.995, 4.038], ["N", -0.204, 10.783, 4.221], ["Ta", -1.05, 6.219, 4.382], ["N", -0.204, 1.645, 4.556], ["Ta", 1.491, 9.441, 4.737], ["N", 2.34, 4.871, 4.888], ["Ta", 1.49, 0.303, 5.08], ["N", -0.203, 8.097, 5.242], ["Ta", 4.035, 3.516, 5.402], ["N", 2.337, 11.307, 5.6], ["Ta", 1.493, 6.744, 5.755], ["N", 2.338, 2.169, 5.925], ["Ta", -1.055, 9.967, 6.119], ["N", -0.2, 5.4, 6.245], ["Ta", 4.031, 0.826, 6.456], ["N", 2.338, 8.621, 6.622], ["Ta", 1.494, 4.036, 6.766], ["N", -0.212, 11.828, 6.977], ["Ta", -1.049, 7.272, 7.127], ["N", -0.205, 2.693, 7.278], ["Ta", 1.487, 10.493, 7.508], ["N", 2.34, 5.924, 7.617], ["Ta", 1.492, 1.35, 7.839], ["N", -0.213, 9.147, 8.001], ["Ta", 4.048, 4.556, 8.102], ["N", 4.873, 0.003, 8.376], ["Ta", 1.495, 7.787, 8.502], ["N", 2.326, 3.201, 8.675], ["Ta", -1.054, 11.037, 8.893], ["N", -0.187, 6.448, 8.956], ["Ta", 4.004, 1.888, 9.212], ["N", 2.325, 9.677, 9.391], ["Ta", 1.513, 5.062, 9.501], ["N", 2.354, 0.576, 9.668], ["N", -0.192, 3.81, 9.896], ["Ta", -1.054, 8.32, 9.912], ["Ta", 1.447, 11.56, 10.284], ["N", 2.361, 6.932, 10.359], ["Ta", 1.36, 2.407, 10.618], ["N", -0.185, 10.166, 10.653], ["Ta", -1.043, 5.547, 10.764], ["N", -0.18, 0.996, 11.051], ["Ta", 1.449, 8.757, 11.278], ["N", 2.452, 4.277, 11.39], ["N", -0.095, 7.364, 11.55], ["N", 2.023, 10.598, 12.031], ["Ta", 1.421, 5.979, 12.23], ["Ta", 3.556, 1.889, 12.239], ["Ta", -1.153, 10.681, 12.392], ["N", 0.096, 3.121, 12.802], ["N", 2.684, 0.037, 12.994], ["Ta", -1.008, 7.754, 13.247], ["Ta", 3.655, 4.607, 13.372], ["Ta", 1.019, 1.289, 13.521], ["Ta", 1.162, 10.309, 13.889], ["N", 0.187, 5.896, 13.89], ["N", 2.699, 2.662, 14.113], ["N", -2.302, 11.789, 14.411], ["Ta", 1.039, 3.995, 14.603], ["N", 0.202, 8.592, 14.833], ["Ta", 3.599, 0.729, 14.897], ["N", 2.695, 5.251, 15.214], ["Ta", -1.447, 9.874, 15.268], ["N", 0.203, 2.085, 15.446], ["Ta", 1.092, 6.707, 15.594], ["N", 0.23, 11.219, 15.767], ["Ta", 3.568, 3.439, 15.987], ["N", 2.728, 8.04, 16.186], ["Ta", 1.055, 0.218, 16.278], ["N", 0.201, 4.825, 16.488], ["Ta", 1.065, 9.353, 16.644], ["N", 2.746, 1.562, 16.811], ["Ta", 3.581, 6.153, 16.965], ["N", 2.753, 10.706, 17.16], ["Ta", 1.044, 2.914, 17.335], ["N", 0.209, 7.476, 17.486], ["Ta", 1.055, 12.049, 17.663], ["N", 2.746, 4.273, 17.862], ["Ta", -1.497, 8.829, 18.015], ["N", 0.204, 1.045, 18.185], ["Ta", 1.049, 5.619, 18.35], ["N", 0.209, 10.184, 18.531], ["Ta", 3.592, 2.39, 18.704], ["N", 2.75, 6.956, 18.874], ["Ta", -1.49, 11.526, 19.039], ["N", 0.2, 3.744, 19.219], ["Ta", 1.052, 8.307, 19.39], ["N", 2.747, 0.519, 19.558], ["Ta", 3.594, 5.09, 19.728], ["N", 2.747, 9.655, 19.905], ["Ta", 1.05, 1.868, 20.072], ["N", 0.203, 6.435, 20.245], ["Ta", 1.052, 11.002, 20.413], ["N", 2.745, 3.218, 20.59], ["Ta", -1.491, 7.783, 20.758], ["N", 0.204, -0.003, 20.93], ["Ta", 1.049, 4.563, 21.101], ["N", 0.204, 9.129, 21.275], ["Ta", 3.594, 1.343, 21.446], ["N", 2.746, 5.91, 21.618], ["Ta", -1.492, 10.477, 21.788], ["N", 0.202, 2.693, 21.961]], "upper_crystal": {"fills_the_heights_above_A": 22.046, "vectors_A": [[-5.0862, 0.0, 0.0], [-2.5431, -12.3511, 0.0], [-2.5431, -3.2187, 0.3429]], "atoms_A": [["Ta", 3.594, 6.133, 16.987], ["N", 2.746, 6.957, 18.873]]}}, "notes_on_the_results": {"doubts": ["Few or none of the search's random starts led straight to this form, so a lower one may well exist.", "In r²SCAN, PBEsol and LDA: a crystal has few channels. ", "In PBEsol and LDA: the program warned of lost moment."]}, "run_times": ["r²SCAN relaxation between two leads, in our DFT code, in which at least one calculation stopped for want of memory: 1,270 s on 32 vCPUs (Intel Xeon).", "r²SCAN relaxation between two leads, in our DFT code (187 atoms): 119 s on one H100.", "transmission in our DFT code, with no result as it ran out of memory, 12 runs: 32 to 887 s each on one H100.", "r²SCAN transmission in our DFT code, in which at least one calculation stopped for want of memory, 4 runs: 3 to 4 s each on 32 vCPUs (AMD EPYC, AMD EPYC 9755).", "PBEsol transmission in our DFT code, in which at least one calculation stopped for want of memory, 4 runs: 2 to 4 s each on 32 vCPUs (AMD EPYC, AMD EPYC 9755).", "LDA transmission in our DFT code, in which at least one calculation stopped for want of memory, 4 runs: 2 to 4 s each on 32 vCPUs (AMD EPYC, AMD EPYC 9755).", "r²SCAN transmission in our DFT code (397 atoms): 6,862 s on one H100.", "PBEsol transmission in our DFT code (397 atoms): 5,737 s on one H100.", "LDA transmission in our DFT code (397 atoms): 6,454 s on one H100."]}